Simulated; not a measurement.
{"formula": "K2PdH6", "space_group": "Fm-3m", "property": "Bader charges", "method": {"name": "r²SCAN, with Bader's analysis of the density", "program": "our DFT code", "known_error": "In our tests on over 100 crystals, our DFT code's and VASP's mean charges of an element differed by 0.01 e in the median, and by about 0.3 e at most, in perchlorates, where our DFT code's match a calculation with all the electrons."}, "notes": ["A Bader charge is not an oxidation state: in a salt it's usually smaller, and in an alloy it also counts how the atoms share the space.", "Our own script averages the atoms' charges, and gives any maximum of the density on a bond between two like atoms of a non-metal or metalloid to those atoms.", "The remaining notes are on the crystal's structure and ground state.", "The gap in r²SCAN is typically 20 to 30% too narrow, by our tests."], "values": {"mean_charges_e": {"K": 0.83, "Pd": 0.17, "H": -0.31}, "mean_basin_volumes_Å3": {"K": 22.0, "Pd": 18.1, "H": 11.6}}, "structure": {"cell": {"a": 8.133}, "sites": [["K", "8c", 0.25, 0.25, 0.25], ["Pd", "4a", 0, 0, 0], ["H", "24e", 0.2002, 0, 0]], "relaxed_in": "r²SCAN", "starting_structure": "a calculated one from the Alexandria database"}, "ground_state": {"method": "r²SCAN", "program": "our DFT code", "energy_above_hull_meV_per_atom": 0, "magnetic_order": "none"}, "notes_on_the_results": {"notes": ["The basins leave out 2% of the cell, where the density is under 0.001 electrons per bohr³."]}, "run_times": {"this_property": ["Our DFT code, r²SCAN single point with Bader charges (9 atoms, 7×7×7 k-mesh): 7 s on 4 vCPUs (Intel Xeon)."]}}